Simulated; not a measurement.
{"formula": "In2USnCl8", "space_group": "P-1", "property": "Mössbauer parameters", "of": {"nucleus": "119Sn"}, "method": {"name": "r²SCAN+rVV10", "program": "dft", "known_error": "In our tests its isomer shifts missed 27 measured ones by 0.12 mm/s on average, and its splittings were typically a quarter off, and too large for tin(II)."}, "notes": ["The parameters are for atoms at rest. Velocities are for the γ ray of 23.87 keV. The splitting has the sign of eQVzz, for the excited level's tabulated quadrupole moment Q of −132 mb (Stone, IAEA, INDC(NDS)-0833, 2021).", "The hyperfine field rests on the calculated magnetic order, leaves out its orbital and dipolar parts, and isn't given as a value. At Sb in Pd₂MnSb it was 15% too large (Phys. Rev. C 13, OSTI 7362589).", "The isomer shift is against CaSnO₃ or SnO₂, from the density at the nucleus by a straight line that is fitted to the measured shifts of 27 sites. How well it ranks similar crystals hasn't been tested.", "Spin–orbit coupling is left out, which can move the gradients at and beside In, U and Sn. In our tests it moved some heavy elements' by next to nothing, and Bi's in Bi₂Se₃ by over half.", "The gradients are those of the magnetic state, whose order, uneven filling of the orbitals or slight distortion can give a site a gradient or an asymmetry that the structure's symmetry forbids.", "The remaining notes are on the crystal's structure and ground state.", "A partly filled 5f shell has several states in r²SCAN, and a calculation can end in one that is up to 0.1 eV per atom above the lowest, with another gap and another ranking of the magnetic orders. In our tests against measurement, r²SCAN bound uranium's fluorides and chlorides too strongly, by 0.06 to 0.24 eV per atom, and most at its highest valences.", "The ground state's moments on uranium are the spins alone, without the orbital moments that spin–orbit coupling brings. The real moments on uranium, and their order, may be quite different, or they may vanish.", "r²SCAN puts the filled 5f levels of uranium too high and the empty ones too low, so the real gap may be much wider than r²SCAN's, as it was by 1.5 to 2 eV in our tests of three dioxides.", "With spin–orbit coupling a gap in r²SCAN+rVV10 is usually too narrow, so it needn't be nearer the real one than the gap without.", "r²SCAN+rVV10 can choose the wrong magnetic order, or give one to a crystal that really has none."], "caution": "The crystal's structure or ground state is in some doubt; see the notes after the results.", "values": {"sites": {"Sn": {"isomer_shift_mm_per_s": 4.31, "quadrupole_splitting_mm_per_s": 0.65, "Vzz_1e21_V_per_m2": -7.48, "asymmetry": 0.59, "Vzz_axis": "towards a neighbouring Cl", "contact_hyperfine_field_T": null}}}, "structure": {"cell": {"a": 6.125, "b": 8.387, "c": 7.813, "alpha": 105.15, "beta": 89.14, "gamma": 109.95}, "sites": [["In", "2i", 0.3616, 0.7044, 0.4941], ["U", "1a", 0, 0, 0], ["Sn", "1c", 0, 0.5, 0], ["Cl", "2i", 0.1293, 0.4328, 0.6552], ["Cl", "2i", 0.1446, 0.9687, 0.686], ["Cl", "2i", 0.2883, 0.8607, 0.1007], ["Cl", "2i", 0.2884, 0.3361, 0.1175]], "relaxed_in": "r²SCAN+rVV10", "starting_structure": "a calculated one from the Alexandria database"}, "ground_state": {"method": "r²SCAN+rVV10", "program": "dft", "energy_above_hull_meV_per_atom": 85, "magnetic_order": "ferromagnetic", "kind_of_order_is_decided_in_this_method": false}, "notes_on_the_results": {"notes": ["At Sn the calculation gives a contact hyperfine field of −5.9 T, counted as positive along the crystal's net spin moment.", "By Löwdin's projections, Sn's valence shell holds 1.94 s and 1.30 p electrons, of which the p orbital along the axis of Vzz holds 0.48 electrons, and the two across it 0.41 each on average. These counts move charge from anions to cations, so they compare only between sites with like neighbours, and to about 0.03 electron. In our tests an imbalance of under 0.2 electron followed the gradient poorly. In a few test crystals an s electron was worth about +3.6 mm/s of shift, and a p electron −0.4.", "The remaining notes are on the crystal's structure and ground state.", "The crystal's relaxation moved far from the starting structure.", "The magnetic order is undecided, since the lowest states are too close to rank with confidence."]}, "run_times": {"this_property": ["r²SCAN+rVV10 single point with electric field gradients (12 atoms, 144 k-points, spin-polarised): 11 min on 16 vCPUs (Intel Xeon).", "r²SCAN+rVV10 single point (12 atoms, 144 k-points, spin-polarised): 10 min on 16 vCPUs (Intel Xeon).", "Together these used 5.6 vCPU-hours."]}}